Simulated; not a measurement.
{"formula": "Pt3In7", "space_group": "Im-3m", "property": "Seebeck coefficient against doping and temperature", "of": {"carriers": "electrons"}, "method": {"name": "Boltzmann equation at a constant relaxation time, on HSE06's bands with spin–orbit coupling, as our own script fitted them to its levels and r²SCAN's", "program": "The DFT code and BoltzTraP2 26.3.1", "known_error": "In our tests on five undoped semimetals at 300 K, it had the wrong sign in two, and missed the measured coefficients by 8 to 79 μV/K, while it gave another, Fe₂VAl, a false gap of about 1 eV. In later tests with the DFT code on ScAs and WSi₂, whose bands overlap by over 1 eV, it had the right signs, and missed their small coefficients by up to 7 μV/K. Our only test on a doped crystal whose bands overlap by over 0.1 eV in r²SCAN was Cu₃SbSe₄, which is really a semiconductor, and there it missed measured coefficients by up to 370 μV/K."}, "notes": ["Each mass is that of one parabolic band with as many electrons and the same conductivity or Seebeck coefficient. Those are of the electrons alone, and count the undoped crystal's own among them. The Seebeck mass is null where no such band was found.", "While one sign of carrier conducts, the coefficient depends on how the relaxation time changes with energy, and not on its length. The second set of values has scattering in proportion to the density of states, which in doped crystals missed measurements by more, nearly always falling short, and sometimes had the wrong sign. Among undoped semimetals it had the measured sign in CoSi, NbP, NbAs, TaAs and ScAs, but on r²SCAN's bands not in Fe₂VAl.", "Doping only moves the Fermi level in the static crystal's bands, which is crude at 10²¹ per cm³. Phonon drag and polarons are left out, and whether the crystal can be so doped or so heated isn't calculated."], "caution": "Some of these results are doubtful; see the notes after them.", "values": {"net_doping_per_cm3": [1e+18, 1e+19, 1e+20, 1e+21], "seebeck_coefficient_microvolt_per_K": {"300 K": [1, 1, 0, 2], "600 K": [-3, -3, -2, 0], "900 K": [-3, -3, -2, 2]}, "seebeck_coefficient_with_scattering_by_density_of_states_microvolt_per_K": {"300 K": [-10, -10, -10, -7], "600 K": [-21, -21, -20, -12], "900 K": [-27, -26, -26, -15]}, "conductivity_over_relaxation_time_1e18_per_ohm_m_s": {"300 K": [450, 450, 450, 460], "600 K": [450, 450, 450, 460], "900 K": [450, 450, 450, 450]}, "undoped_seebeck_coefficient_microvolt_per_K": {"300 K": 1, "600 K": -3, "900 K": -3}, "undoped_seebeck_coefficient_with_scattering_by_density_of_states_microvolt_per_K": {"300 K": -10, "600 K": -21, "900 K": -27}, "undoped_conductivity_over_relaxation_time_1e18_per_ohm_m_s": {"300 K": 450, "600 K": 450, "900 K": 450}, "undoped_carriers_of_each_sign_per_cm3": {"300 K": 2.1e+21, "600 K": 2.1e+21, "900 K": 2.1e+21}, "fermi_level_above_the_conduction_band_bottom_eV": {"300 K": [0.62, 0.62, 0.63, 0.74], "600 K": [0.63, 0.63, 0.64, 0.74], "900 K": [0.64, 0.64, 0.65, 0.75]}, "conductivity_mass_in_electron_masses": {"300 K": [0.22, 0.22, 0.23, 0.24], "600 K": [0.23, 0.23, 0.23, 0.25], "900 K": [0.23, 0.23, 0.23, 0.25]}, "seebeck_mass_in_electron_masses": {"300 K": [0.44, 0.44, 0.45, null], "600 K": [0.6, 0.6, 0.59, 0.4], "900 K": [0.57, 0.57, 0.56, 0.38]}, "highest_power_factor_over_relaxation_time_1e10_W_per_m_K2_s": {"300 K": 0.56, "600 K": 0.3, "900 K": 0.33}, "doping_at_that_power_factor_per_cm3": {"300 K": 5e+20, "600 K": 1e+17, "900 K": 1e+17}, "seebeck_coefficient_at_that_power_factor_microvolt_per_K": {"300 K": -4, "600 K": -3, "900 K": -3}, "overlap_of_these_bands_eV": 1.98}, "structure": {"cell": {"a": 9.506}, "sites": [["Pt", "12e", 0.3455, 0, 0], ["In", "12d", 0.25, 0, 0.5], ["In", "16f", 0.1626, 0.1626, 0.1626]], "relaxed_in": "r²SCAN", "starting_structure": "a measured one from the Crystallography Open Database"}, "ground_state": {"method": "r²SCAN", "program": "dft", "energy_above_hull_meV_per_atom": 14, "magnetic_order": "none"}, "notes_on_the_results": {"notes": ["The bands are r²SCAN's, corrected by a fit to HSE06's own levels at 45 k-points. Near the edges the fit misses a point that is left out of it by about 6 meV, on average.", "The bands have an overlap of 1.98 eV, against an overlap of 1.74 eV in r²SCAN with spin–orbit coupling. A narrow gap or an overlap can change much with the method, and these results with it. HSE06 was made self-consistent on a thin k-mesh, which can widen a narrow gap by about 0.05 eV.", "Within 0.3 eV of their bottom, the conduction bands have minima at a point near k = (0.67, 0.33, 0.33) (8 valleys), at a point near k = (0.83, 0.17, 0.17) (8 valleys, 0.10 eV higher) and at P (2 valleys, 0.23 eV higher). Here k is in the reciprocal axes of the conventional cell. Valleys with a barrier of under 15 meV between them count as one.", "BoltzTraP2 interpolated the bands from 515 k-points that symmetry leaves distinct, and misses further points in and around the overlap by about 6 meV.", "If the real crystal has a gap, even HSE06 may leave it too narrow or closed, since the structure was relaxed without one, which can move the bonds that set it.", "The undoped crystal's own electrons and holes change the coefficient by 10 μV/K or more up to 10²¹ per cm³ at 300 K, up to 10²¹ at 600 K and up to 10²¹ at 900 K, and the second set's often at heavier doping and lower temperature too. Those values, of which some even have their sign reversed, hang on the overlap, and on giving electrons and holes the same relaxation time.", "The undoped values hang on the overlap, and the coefficient above all on the assumption that electrons and holes have the same relaxation time. At 300 K the two sets disagree even in its sign, so the bands alone don't settle it.", "The highest power factor is sought among the dopings of 10¹⁷ to 10²¹ per cm³ that give the coefficient the carriers' own sign, and leave the Fermi level within 0.5 eV of the overlap. At 600 and 900 K it is still rising at one of those limits. At 300, 600 and 900 K its coefficient is under 100 μV/K in size, so the carriers' own conduction of heat would leave a poor thermoelectric."]}, "run_times": {"this_property": ["r²SCAN+SOC single point with band energies, 15 runs (20 atoms, 5×5×5 k-mesh): from 21 s (bands at 3 k-points) to 86 s (bands at 52 k-points) on 16 vCPUs (AMD EPYC), summing to 15 min.", "Gaussian-process model of a hybrid's correction to the bands, 4 runs: 2 s each on 4 vCPUs (AMD EPYC), summing to 8 s.", "HSE06+SOC single point with band energies, 7 runs (20 atoms, 2×2×2 k-mesh, bands at 6 k-points, light settings): 79 s to 1.8 min each on 32 vCPUs, summing to 10 min.", "BoltzTraP2, band interpolation and Boltzmann transport (20 atoms, 21 bands, 515 irreducible k-points): 9 s on 4 vCPUs (AMD EPYC).", "BoltzTraP2, band interpolation and search for valleys (20 atoms, 21 bands, 515 irreducible k-points): 6 s on 4 vCPUs (AMD EPYC).", "Together these used 9.3 vCPU-hours."]}}